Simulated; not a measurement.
{"formula": "BiOCl", "space_group": "P4/nmm", "property": "point defect", "of": {"defect": "C on O's site"}, "method": {"name": "r²SCAN+rVV10 supercell at one k-point, searched from several starting structures in PBEsol, relaxed in VASP, given its energies by single points in our DFT code, corrected for its size, and set against HSE06's band edges", "program": "VASP 6.6.1 for the supercells' structures, with our DFT code for their energies, our DFT code for the band edges and the permittivity, and pydefect 0.10.1 for the correction", "known_error": "Twenty-four acceptors' levels were 0.26 eV from measured ones on average, and mostly too deep; formation energies were 0.5 eV off for Schottky and Frenkel pairs, nearly all in halides, and a like calculation of neutral oxygen vacancies was 0.8 eV off. All those tests but the oxygen vacancies' had VASP's energies for the supercells, and not our DFT code's. The cells weren't relaxed again in our DFT code, which would usually change the energies only slightly. A capture's relaxation and emission peak are more sensitive to that."}, "notes": ["Charges from +4 to −2 were calculated, in a supercell of 48 atoms whose images lie 10.7 Å apart. There, at one mean-value k-point, away from Γ, VASP relaxed 27 defect structures with PBEsol, and then, with r²SCAN+rVV10, the best at each charge that the defect held. A relaxation stops, often at its first step in the second functional, once it is predicted to gain under 4 meV more in the first or 8 meV in the second, and that gain is counted. One that runs out of steps may have up to 50 meV left. The size correction (after Kumagai and Oba) uses a static permittivity of 12 to 59 by axis.", "No charge more positive than +4 was calculated, though it may reach one, so a level may be missing, and the formation energy too high. Only the nearest neighbours are listed, so longer bonds may be left out. In such a compound of Bi, HSE06's gap may be too wide as well as too narrow, and the levels' depths err with it. The edges' error also passes into the formation energies of charged states, and of those with a shallow or localised carrier.", "The remaining notes are on the crystal's structure and ground state.", "Without spin–orbit coupling, a wide gap in r²SCAN+rVV10 of an oxide of Bi is typically within about 10% of the measured edge of absorption.", "With spin–orbit coupling a gap in r²SCAN+rVV10 is usually too narrow, so it needn't be nearer the real one than the gap without."], "structure": {"origin_choice": 2, "cell": {"a": 3.887, "c": 7.377}, "sites": [["Bi", "2c", 0.25, 0.25, 0.17], ["O", "2a", 0.75, 0.25, 0], ["Cl", "2c", 0.25, 0.25, 0.6492]], "relaxed_in": "r²SCAN+rVV10", "starting_structure": "a measured one from the Crystallography Open Database"}, "values": {"host_band_gap_eV": 3.58, "stable_charges": [4, 3, 2, -2], "further_charges_may_be_stable": true, "transition_levels": [{"charges": "+4/+3", "above_valence_band_eV": 1.46, "below_conduction_band_eV": 2.12}, {"charges": "+3/+2", "above_valence_band_eV": 1.93, "below_conduction_band_eV": 1.65}, {"charges": "+2/-2", "above_valence_band_eV": 2.17, "below_conduction_band_eV": 1.41}], "formation_energy_with_fermi_level_at_valence_band_top_eV": {"+4": -3.31, "+3": -1.85, "+2": 0.08, "+1": 2.8, "0": 5.08, "-1": 6.82, "-2": 8.77}, "formation_energy_with_fermi_level_in_mid_gap_eV": 3.52, "growth_for_these_energies": {"favours_the_defect": "most", "chemical_potentials_from_elements_at_0_K_eV": {"C": 0.0, "O": -2.87}, "in_equilibrium_with": ["elemental Bi", "elemental C", "solid BiCl₃ from our own calculations"]}, "unpaired_electrons": {"+4": 0, "+3": 1, "+2": 0, "-2": 0}}, "ground_state": {"method": "r²SCAN+rVV10", "program": "our DFT code", "energy_above_hull_meV_per_atom": 0, "magnetic_order": "none"}, "notes_on_the_results": {"notes": ["Aligned by the mean electrostatic potential, HSE06's valence-band top lies 0.43 eV below r²SCAN+rVV10's, and its conduction-band bottom 0.18 eV above r²SCAN+rVV10's, whose gap is 2.96 eV with the supercell's settings. These values leave out spin–orbit coupling, which narrows the ground state's gap by 0.33 eV. Unless it is said below, a deep level stays put while those edges move, so its depth changes by that edge's shift.", "The formation energies and levels are from single points in our DFT code with r²SCAN+rVV10, at the same k-point, on the structures that VASP relaxed: the perfect cell's and the defect's at charges of +4, +3, +2, +1, 0, −1 and −2. The elements' energies are our DFT code's too, as the chemical potentials are. The structures, the spins, the orbitals that decide which states count and the relaxation that follows a capture are VASP's. So are r²SCAN's own gap and band edges above.", "The level (+2/−2) takes more than one electron at once (negative U), and there the charge +1 lies 0.55 eV higher, 0 lies 0.66 eV higher and −1 lies 0.23 eV higher.", "At a charge of −2, it has 4 Bi at 2.23 Å and 4 O at 2.83 Å, where O had 4 Bi at 2.31 Å and 4 O at 2.75 Å. At a charge of +2, it has 1 O at 1.29 Å and 2 Bi at 2.34 Å, where O had 4 Bi at 2.31 Å and 4 O at 2.75 Å (of which 2 Bi are now 3.70 Å away and 3 O are now 3.20 to 4.23 Å away), and lies 1.6 Å off the site. At a charge of +3, with one unpaired electron and 78% of the atoms' spin on one C, one O and two Bi, it has 1 O at 1.22 Å and 2 Bi at 2.48 Å, where O had 4 Bi at 2.31 Å and 4 O at 2.75 Å (of which 2 Bi are now 3.65 Å away and 3 O are now 3.16 to 4.20 Å away), and lies 1.6 Å off the site. At a charge of +4, it has 2 O at 1.21 to 2.75 Å and 1 Bi at 2.51 Å, where O had 4 Bi at 2.31 Å and 4 O at 2.75 Å (of which 3 Bi are now 2.90 to 3.94 Å away and 2 O are now 3.43 to 3.95 Å away), and lies 1.5 Å off the site, and 2 Bi atoms have moved 0.7 to 0.8 Å away from the defect's site.", "Cl₂ and O₂ are taken as no richer than at 1000 K and 1 bar, and all else is at 0 K. With the Fermi level less than 0.83 eV above the valence-band top its energy is below zero, so it would form until it had pushed the Fermi level back.", "With two or more holes, this defect may have a lower structure than the search found, since the atoms around it can then bond or move in more ways than were tried. So the values that this is likeliest to change aren't given, and the others are for the structures that were found."]}, "run_times": {"this_property": ["Our DFT code, r²SCAN single point, 2 runs (6 atoms): 3 s (72 k-points) and 6 s (384 k-points) on 4 vCPUs (AMD EPYC).", "Our DFT code, r²SCAN single point with band energies, 4 runs (6 atoms, 72 k-points): from 4 s (bands at 10 k-points) to 7 s (bands at 51 k-points) on 4 vCPUs (AMD EPYC), summing to 22 s.", "Our DFT code, HSE06 single point with band energies (6 atoms, 75 k-points, bands at 4 k-points): 16 s on 16 vCPUs (AMD EPYC).", "Our DFT code, r²SCAN single point with band energies (6 atoms, 216 k-points, bands at 4 k-points): 6 s on 4 vCPUs (AMD EPYC).", "Our DFT code, r²SCAN DFPT Γ-point phonons, permittivity and Born charges with their ground state (6 atoms, 72 k-points, further k-points of its own for the field's response): 26 s on 4 vCPUs (AMD EPYC).", "Our DFT code, r²SCAN DFPT Γ-point phonons with their ground state (6 atoms, 300 k-points): 18 s on 16 vCPUs (AMD EPYC).", "pydefect, finite-size charge corrections, 29 runs: 2 to 4 s each on 4 vCPUs (AMD EPYC), summing to 67 s.", "Our DFT code, r²SCAN+rVV10 single point, 8 runs (48 atoms, 1 k-point): from 16 s (charged cell) to 1.8 min (spin-polarised, charged cell) on 4 vCPUs (Intel Xeon), summing to 5.1 min.", "Our DFT code, r²SCAN+rVV10 single point with band energies (6 atoms, 216 k-points, bands at 4 k-points): 13 s on 4 vCPUs (Intel Xeon).", "Its runs, timed or not, include those on the perfect crystal, and any on an element, but not those behind its hull of competing phases."]}}